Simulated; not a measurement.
{"formula": "Ba6In2NF", "space_group": "Fm-3m", "property": "magnetic ground state among collinear orders", "method": {"name": "r²SCAN+rVV10", "program": "dft", "known_error": "On metals with no moment on V to Ni or in an f shell in our tests, it told rightly whether a magnet has a net moment or is an antiferromagnet in 4 of 7, gave moments to 7 of 18 that have no magnetic order, and made weak magnets' moments several times too large. Its competing phases and elements may have used any of our builds. Put on one zero, their energies agreed within 0.13 meV per atom in nine of ten, but about one magnetic run in fifty ended in another state."}, "notes": ["The moments are spins alone, and a site's is that within a sphere whose radius is about 0.4 of its atom's shortest bond."], "caution": "Some of these results are doubtful; see the notes after them.", "structure": {"cell": {"a": 11.085}, "sites": [["Ba", "24e", 0.2418, 0, 0], ["In", "8c", 0.25, 0.25, 0.25], ["N", "4a", 0, 0, 0], ["F", "4b", 0.5, 0.5, 0.5]], "relaxed_in": "r²SCAN+rVV10", "starting_structure": "a calculated one from the Materials Project"}, "values": {"magnetic_order": "ferromagnetic", "kind_of_order_is_decided_in_this_method": true, "net_moment_μB_per_formula_unit": 1.75, "magnetisation_T": 0.06, "site_moments_μB": {"In": 0.34}, "spin_polarisation_at_fermi_level_percent": -51, "list_of_orders": [{"order": "parallel spins", "energy_meV_per_magnetic_atom": 0}, {"order": "no moments", "energy_meV_per_magnetic_atom": 4.5}, {"order": "spins opposed in half of the In–In pairs at 5.54 Å (0.2 μB on In)", "energy_meV_per_magnetic_atom": 9.0}, {"order": "spins opposed in 2/3 of the In–In pairs at 5.54 Å (0.2 μB on In)", "energy_meV_per_magnetic_atom": 9.1}]}, "ground_state": {"method": "r²SCAN+rVV10", "program": "dft", "energy_above_hull_meV_per_atom": 0}, "notes_on_the_results": {"notes": ["By their coarse meshes of k-points, the list's energies can be several meV off.", "The polarisation is averaged over about 0.1 eV, and is negative since it favours the minority spin.", "DFT often gives a metal weak moments that the real one lacks, so this one's may not be real.", "This is the lowest state found from six collinear starts. The list's distances and energies, per In, are from rougher runs with fewer k-points, on the structure relaxed from parallel spins."]}}